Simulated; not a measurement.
{"formula": "Mg2HgCdS4", "space_group": "I-42m", "property": "point defect", "of": {"defect": "S vacancy"}, "method": {"name": "DD-RSH-CAM supercell at one k-point, with the atoms held where r²SCAN left them after a search in PBEsol, and corrected for its size", "program": "VASP 6.6.1, with our DFT code for the band gap and the permittivities, and pydefect 0.10.1 for the correction", "known_error": "Seven anion vacancies' levels were 0.2 eV from measured ones on average."}, "notes": ["Charges from +2 to 0 were calculated, in a supercell of 48 atoms whose images lie 10.8 Å apart. There, at one mean-value k-point, away from Γ, VASP relaxed seven defect structures with PBEsol, and then, with r²SCAN, the best at each charge that the defect held. A relaxation stops, often at its first step in the second functional, once it is predicted to gain under 4 meV more in the first or 8 meV in the second, and that gain is counted. One that runs out of steps may have up to 50 meV left. The size correction (after Kumagai and Oba) uses a static permittivity of 8.8 to 9.6 by axis.", "VASP then ran DD-RSH-CAM on three of the defect's structures and on the perfect cell, with the atoms held. Those are the states that were stable in r²SCAN or might become so, and the hybrid hasn't tested any other charge. The valence-band top is the perfect cell's highest level, moved by r²SCAN's step from its k-point to the true top, and the gap of 3.3 eV is DD-RSH-CAM's by our DFT code. These values leave out spin–orbit coupling, which hardly changes the ground state's gap. DD-RSH-CAM's share of exact exchange falls from 100% at short range to 20% at long range, which is the inverse of the crystal's electronic permittivity, and is half way between at 0.4 Å.", "Only the nearest neighbours are listed, so longer bonds may be left out.", "The remaining notes are on the crystal's structure and ground state.", "The gap in r²SCAN is typically 20 to 30% too narrow, by our tests."], "caution": "Some of these results are doubtful; see the notes after them.", "values": {"host_band_gap_eV": 3.28, "stable_charges": [2, 0], "further_charges_may_be_stable": true, "transition_levels": [{"charges": "+2/0", "above_valence_band_eV": 1.89, "below_conduction_band_eV": 1.39}]}, "structure": {"cell": {"a": 5.799, "c": 11.475}, "sites": [["Mg", "4d", 0, 0.5, 0.25], ["Hg", "2a", 0, 0, 0], ["Cd", "2b", 0, 0, 0.5], ["S", "8i", 0.2479, 0.2479, 0.3673]], "relaxed_in": "r²SCAN", "starting_structure": "a calculated one from the Alexandria database"}, "ground_state": {"method": "r²SCAN", "program": "our DFT code", "energy_above_hull_meV_per_atom": 27, "magnetic_order": "none"}, "notes_on_the_results": {"notes": ["As the Fermi level rises through the gap, the defect's charge goes from +2 to 0. (+2/0) lies 1.89 eV above the valence-band top and 1.39 eV below the conduction-band bottom. It takes more than one electron at once (negative U), and there the charge +1 lies 0.50 eV higher. No negative state was found to be stable in the gap.", "Counting from the valence-band top, the study from r²SCAN's energies, in HSE06's gap of 2.6 eV, has (+2/0) at 1.23 eV. That puts (+2/0) 1.36 eV below HSE06's conduction-band bottom.", "At a charge of +2, its 2 nearest Mg (at first 2.45 Å away) move about 0.6 Å outwards, its nearest Cd (at first 2.54 Å away) moves about 0.6 Å outwards, and its nearest Hg (at first 2.57 Å away) moves about 0.65 Å outwards. At a charge of 0, one Hg atom nearby moves 1.1 Å towards the site, and then has 3 S at 2.87 to 2.93 Å, 1 Cd at 2.94 Å and 2 Mg at 3.35 to 3.40 Å.", "No run was made at a negative charge, since the search stops where PBEsol shows no level of the defect's own for more electrons, so such a state isn't ruled out."]}, "run_times": {"this_property": ["Our DFT code, r²SCAN DFPT permittivity and Born charges with their ground state (8 atoms, 75 k-points, further k-points of its own for the field's response): 40 s on 4 vCPUs (AMD EPYC).", "Our DFT code, RPA@r²SCAN dielectric matrix at one q-point with its ground state (8 atoms, 4 k-points, 805 empty bands, 150 eV screening cutoff): 18 s on 16 vCPUs (AMD EPYC).", "Our DFT code, DD-RSH-CAM single point (8 atoms, 75 k-points): 39 s on 16 vCPUs (AMD EPYC).", "Our DFT code, DD-RSH-CAM's screened stand-in single point with band energies (8 atoms, 75 k-points, bands at 1 k-point): 50 s on 16 vCPUs (AMD EPYC).", "Our DFT code, r²SCAN single point (8 atoms, 75 k-points): 7 s on 4 vCPUs (AMD EPYC).", "Our DFT code, HSE06 single point with band energies (8 atoms, 75 k-points, bands at 1 k-point): 42 s on 16 vCPUs (AMD EPYC).", "Our DFT code, r²SCAN single point with band energies (8 atoms, 5×5×5 k-mesh, bands at 4 k-points): 7 s on 4 vCPUs (AMD EPYC).", "Our DFT code, r²SCAN DFPT Γ-point phonons, permittivity and Born charges with their ground state (8 atoms, 75 k-points, further k-points of its own for the field's response): 22 s on 16 vCPUs (AMD EPYC).", "pydefect, finite-size charge corrections, 8 runs: 2 to 4 s each on 4 vCPUs, summing to 22 s.", "Its runs, timed or not, include those on the perfect crystal, and the semilocal search for the defect's structures."]}}